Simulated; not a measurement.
{"formula": "Ca2Ir2Al", "space_group": "C2/c", "property": "Mössbauer parameters", "of": {"nucleus": "193Ir"}, "method": {"name": "r²SCAN", "program": "dft", "known_error": "These runs use's own PAW data, which differ from the ground state's."}, "notes": ["Spin–orbit coupling is left out, which can move the gradients at and beside Ir. In our tests it moved some heavy elements' by next to nothing, and Bi's in Bi₂Se₃ by over half."], "caution": "The crystal's structure or ground state is in some doubt; see the notes after the results.", "structure": {"cell": {"a": 9.94, "b": 5.744, "c": 7.457, "beta": 101.71}, "sites": [["Ca", "8f", 0.1465, 0.1356, 0.1424], ["Ir", "8f", 0.137, 0.3537, 0.5092], ["Al", "4e", 0, 0.581, 0.25]], "relaxed_in": "r²SCAN", "starting_structure": "a calculated one, made by putting other elements into a structure from the Materials Project or the Crystallography Open Database and relaxing it with the learned potential PET-OMat"}, "values": {"sites": {"Ir": {"isomer_shift_mm_per_s": 1.56, "quadrupole_splitting_mm_per_s": -5.14, "Vzz_1e21_V_per_m2": -33.0, "asymmetry": 0.24, "Vzz_axis": "towards a neighbouring Ir"}}}, "ground_state": {"method": "r²SCAN", "program": "dft", "energy_above_hull_meV_per_atom": 0, "magnetic_order": "none"}, "notes_on_the_results": {"notes": ["The parameters are for atoms at rest. Velocities are for the γ ray of 73 keV. The splitting has the sign of eQVzz, for the ground level's tabulated quadrupole moment Q of +751 mb (Stone, IAEA, INDC(NDS)-0833, 2021).", "By Löwdin's projections in the DFT code, Ir's d orbitals hold 8.27 electrons, and dxy + dx²−y² − (dxz + dyz)/2 − dz² is +0.25, with z along the axis of Vzz. These counts move charge from anions to cations, so they compare only between sites with like neighbours, and to about 0.03 electron. A positive imbalance makes Vzz more positive, but uneven p orbitals, which aren't counted, often outweigh it.", "The isomer shift is against Ir metal, from the density at the nucleus by a straight line that is fitted to the measured shifts of 7 sites. So few sites make the known error itself unsure, and five of them are complex ions, which we calculated in salts of our own choice.", "The remaining notes are on the crystal's structure and ground state.", "Learned potentials relaxed some other structures of this formula and put them higher, and DFT didn't calculate them, so one may still be lower.", "Spin–orbit coupling takes the ground state's density of states at the Fermi level from 0.48 to 0.61 per eV per atom."]}, "run_times": {"this_property": ["r²SCAN single point with electric field gradients (10 atoms, 1,960 k-points): 73 s on 16 vCPUs (Intel Xeon).", "r²SCAN single point with electric field gradients on a coarser k-mesh as a check (10 atoms, 968 k-points): 93 s on 4 vCPUs (Intel Xeon).", "r²SCAN single point (10 atoms, 480 k-points): 18 s on 16 vCPUs (AMD EPYC).", "Together these used 30 vCPU-minutes."]}}